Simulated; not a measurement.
{"material": "amorphous Bi₅₃Ga₂₁Ta₁₈Pb₈ oxide", "family": "optical oxide films and glasses", "design": {"base": "Bi", "second": "Ta", "second_percent": 18, "third": "Ga", "third_percent": 21, "fourth": "Pb", "fourth_percent": 8}, "nominal_atomic_percent": {"Bi": 20.08, "Ga": 7.95, "O": 62.12, "Pb": 3.03, "Ta": 6.82}, "method": "One cell of this glass, which learned potentials quenched from the melt and DFT then relaxed. One cell's values scatter about the glass's. Springs kept the hot anions from pairing. So fast a quench leaves more disorder than a real glass has, and the composition may really crystallise or unmix. VASP then calculated the cells in r²SCAN+rVV10 at one k-point, without spin. A cell counts as relaxed if no force is over 0.15 eV/Å. A learned potential proposes how the ions follow a strain or a field, and directions in which it slides are pinned. That can leave one cell's modulus a fifth too high. The moduli are Voigt's averages, an upper bound. Neighbours are counted within 1.32 times the cation's usual distance to its three nearest anions, and their means are over the cations. The mean bond length averages each kind of bond's median. The formation energy is from the elements' crystals and molecules, whose runs had their own cutoff and k-meshes, with no correction. The electrons' responses are plain r²SCAN's. ε∞ and the Born charges are from our DFT code, by perturbation theory on a 3×3×3 mesh, and the ions' part of κ from its r²SCAN+rVV10 forces at one k-point. For the charges and the ions' part, our DFT code first relaxed each cell's atoms and volume again, in r²SCAN+rVV10. ε∞, the other values and any relaxed structure shown are of the cells as VASP had relaxed them. The spectrum is VASP's, of independent electrons on a 2×2×2 mesh, with the empty bands raised by HSE06's shift. Tauc's line is fitted where α is 30,000 to 200,000 per cm, and no gap is given where it ends well below the cells' lowest transitions. The index is at 633 nm, from our DFT code's ε∞, with that spectrum's dispersion.", "check_against_measurements": {"summary": "Against measurements on dense films and bulk glasses of oxides and oxynitrides, this method's mean error, and its root-mean-square error in a change, were: density 1% low and 5% (45 cases); Young's modulus 18% low and 21% (29 cases); index 1% high and 3% (34 cases); dielectric constant κ 3% low and 37% (76 cases); Tauc gap 13% low and 23% (31 cases, and 1 with no value). Over amorphous materials of all sorts, they were 1% high and 2% for 50 bond lengths, and 1% high and 13% for 53 coordination numbers. No formation energy or thermal conductivity was compared. Those cases had ε∞, the Born charges and the forces from VASP, so the index and κ with our DFT code's haven't been compared with measurements.", "properties": {"density": {"bar": "met", "least_change_taken_as_resolved": "12%"}, "Young's modulus": {"bar": "missed, with an error in a change of 21% (23% among films), against a bar of 11% and 64% for predicting no change", "least_change_taken_as_resolved": "26%"}, "refractive index": {"bar": "missed, with an error in a change of 4.1% among films, against a bar of 3.5% and 19% for predicting no change", "least_change_taken_as_resolved": "7%"}, "dielectric constant κ": {"bar": "missed, with an error in a change of 37% (45% among films), against a bar of 15% and 90% for predicting no change", "least_change_taken_as_resolved": "57%"}, "Tauc gap": {"bar": "missed, with an error in a change of 23%, against a bar of 9% and 39% for predicting no change", "least_change_taken_as_resolved": "26%"}, "mean bond length": {"bar": "missed, with an error in a change of 2.7% among films, against a bar of 2% and 22% for predicting no change", "least_change_taken_as_resolved": "4%"}, "mean coordination number": {"bar": "missed, with an error in a change of 13% (15% among films), against a bar of 10% and 69% for predicting no change", "least_change_taken_as_resolved": "17%"}}}, "atoms_in_the_cell": {"Bi": 21, "Ga": 8, "O": 64, "Pb": 3, "Ta": 7}, "density_g_per_cm3": 8.084, "youngs_modulus_gpa": 57.026, "mean_coordination": 5.256, "mean_bond_length_angstrom": 2.18, "formation_energy_ev_per_atom": -1.872, "static_dielectric_constant": 25.337, "refractive_index": 2.272, "tauc_gap_ev": 3.815, "bulk_modulus_gpa": 46.808, "shear_modulus_gpa": 21.985, "electronic_dielectric_constant": 4.858, "hse06_gap_between_levels_at_gamma_ev": 4.043, "failures": [], "structure_from_the_learned_potential": {"cubic_cell_side_angstrom": 11.831, "positions_angstrom": {"Bi": [[1.296, 5.271, 0.907], [9.096, 10.114, 6.488], [6.828, 4.995, 8.361], [7.483, 6.281, 2.912], [1.149, 3.675, 6.326], [9.567, 5.454, 11.828], [9.318, 11.723, 9.693], [3.113, 1.766, 3.876], [4.879, 7.57, 9.731], [4.094, 10.519, 7.086], [9.967, 6.461, 6.556], [11.135, 0.242, 3.261], [0.92, 7.458, 9.565], [6.557, 3.277, 11.392], [11.148, 7.743, 2.782], [9.133, 2.046, 5.64], [10.717, 3.658, 9.085], [2.453, 10.234, 3.475], [9.639, 2.227, 1.268], [6.049, 0.107, 4.43], [3.088, 4.437, 9.575]], "Ga": [[3.334, 2.855, 0.51], [7.124, 11.743, 0.615], [0.804, 1.235, 11.224], [6.837, 2.793, 2.807], [6.163, 10.569, 9.745], [6.774, 1.396, 7.876], [8.208, 8.336, 9.167], [2.948, 6.964, 6.683]], "O": [[2.64, 6.466, 2.093], [1.297, 0.356, 3.753], [0.064, 0.819, 9.599], [2.801, 7.335, 8.482], [2.414, 0.274, 8.084], [9.352, 8.087, 1.829], [4.386, 1.374, 0.407], [7.956, 10.199, 8.87], [7.047, 0.225, 10.63], [9.056, 3.236, 11.344], [9.648, 0.125, 4.943], [4.513, 9.042, 3.502], [4.337, 4.057, 11.338], [7.43, 7.832, 4.53], [9.995, 5.994, 3.735], [11.578, 6.731, 0.96], [5.85, 9.866, 5.777], [10.474, 11.06, 7.857], [11.199, 5.004, 10.649], [5.505, 0.025, 8.211], [4.423, 10.99, 10.681], [8.569, 1.278, 8.267], [2.454, 5.39, 5.979], [7.244, 5.012, 10.422], [10.731, 9.072, 5.516], [2.995, 9.824, 1.361], [6.816, 7.209, 8.834], [9.295, 8.213, 7.687], [11.464, 1.258, 0.771], [0.785, 4.844, 3.37], [3.609, 0.106, 2.662], [2.888, 3.191, 2.211], [0.758, 4.312, 8.267], [9.095, 7.955, 10.779], [2.224, 5.928, 10.762], [6.925, 7.544, 1.28], [4.784, 5.569, 8.784], [1.837, 8.593, 11.121], [11.3, 10.17, 11.2], [7.069, 1.215, 6.009], [5.157, 9.351, 8.646], [1.948, 11.661, 11.757], [0.837, 10.882, 6.185], [0.015, 1.681, 6.966], [6.7, 9.155, 10.988], [5.405, 2.108, 3.738], [0.846, 9.455, 8.365], [4.176, 0.167, 5.343], [8.336, 3.093, 3.873], [10.417, 4.197, 1.712], [0.468, 9.742, 2.096], [9.52, 5.17, 8.212], [6.022, 2.849, 8.695], [1.917, 2.699, 11.137], [5.393, 6.575, 3.445], [4.697, 7.269, 6.147], [11.059, 4.345, 5.657], [2.127, 8.41, 5.755], [10.977, 2.347, 3.757], [5.703, 10.788, 1.302], [7.328, 1.428, 1.588], [0.054, 7.132, 7.1], [6.731, 4.193, 1.602], [8.521, 10.556, 0.791]], "Pb": [[3.938, 1.179, 9.532], [3.493, 5.146, 3.706], [4.396, 7.809, 1.444]], "Ta": [[0.515, 0.136, 7.795], [10.922, 4.325, 3.662], [4.05, 11.357, 0.682], [5.599, 8.205, 4.816], [8.146, 8.746, 0.399], [0.534, 9.0, 6.577], [1.005, 9.973, 0.236]]}}, "structure_relaxed_by_dft": {"cubic_cell_side_angstrom": 11.731, "positions_angstrom": {"Bi": [[1.197, 4.909, 1.271], [8.788, 9.973, 6.458], [6.862, 4.898, 8.188], [7.447, 6.266, 2.895], [0.979, 3.786, 6.138], [9.46, 5.043, 0.119], [9.513, 11.429, 9.614], [3.242, 1.973, 3.772], [4.895, 7.406, 9.745], [4.116, 10.338, 7.07], [10.36, 6.554, 6.551], [11.264, 11.674, 3.968], [0.769, 7.097, 10.048], [6.768, 2.936, 11.158], [11.065, 7.659, 2.663], [9.136, 1.972, 5.841], [10.445, 3.637, 8.871], [2.68, 10.488, 3.606], [9.835, 1.666, 1.362], [6.008, 0.113, 4.226], [2.991, 4.537, 9.446]], "Ga": [[3.553, 2.939, 0.43], [7.108, 11.515, 0.613], [0.953, 1.33, 11.016], [7.017, 2.818, 2.676], [6.188, 10.385, 9.648], [6.797, 1.232, 7.736], [8.272, 8.052, 9.077], [2.542, 7.13, 6.813]], "O": [[2.327, 6.456, 2.385], [1.516, 0.699, 3.347], [0.105, 1.205, 9.37], [2.591, 6.974, 8.66], [2.326, 1.573, 7.485], [9.07, 7.803, 1.921], [4.443, 1.35, 0.227], [8.028, 9.941, 8.842], [7.094, 0.15, 10.534], [9.11, 2.743, 11.383], [9.347, 0.029, 5.086], [4.452, 9.024, 3.471], [4.503, 3.937, 10.949], [7.268, 7.717, 4.561], [9.82, 5.837, 3.566], [11.391, 6.473, 0.937], [5.711, 9.68, 5.79], [10.467, 10.636, 7.738], [11.062, 4.8, 10.54], [5.572, 11.616, 8.172], [4.473, 10.763, 10.528], [8.614, 1.027, 7.994], [1.629, 5.88, 5.847], [7.669, 4.563, 10.12], [10.708, 9.168, 5.53], [2.788, 9.956, 1.429], [6.841, 6.933, 8.934], [8.949, 7.938, 7.367], [11.445, 0.576, 0.404], [0.621, 4.431, 3.491], [3.935, 0.267, 2.601], [3.139, 3.422, 2.117], [0.523, 4.466, 8.088], [9.054, 7.665, 10.738], [2.256, 5.792, 11.011], [6.676, 7.423, 1.238], [4.8, 5.478, 8.636], [1.704, 8.621, 11.207], [11.146, 9.963, 10.61], [6.872, 1.172, 5.892], [5.186, 9.069, 8.497], [2.07, 11.594, 11.373], [0.64, 11.33, 5.838], [11.256, 1.902, 6.823], [6.617, 8.918, 10.828], [5.589, 2.193, 3.654], [1.311, 10.596, 8.177], [4.052, 0.017, 5.147], [8.518, 3.334, 3.661], [10.566, 3.745, 1.653], [0.005, 9.613, 1.762], [9.411, 5.342, 8.025], [6.013, 2.634, 8.641], [1.951, 2.833, 11.168], [5.18, 6.512, 3.449], [4.276, 7.178, 6.035], [10.675, 4.246, 5.628], [2.011, 8.824, 6.149], [10.782, 2.056, 4.021], [5.652, 10.58, 1.227], [7.487, 1.23, 1.695], [0.021, 7.827, 7.767], [6.903, 4.081, 1.346], [8.507, 10.301, 0.711]], "Pb": [[4.106, 1.32, 9.377], [3.259, 5.312, 4.029], [4.063, 7.725, 1.473]], "Ta": [[0.751, 0.67, 7.614], [10.482, 4.066, 3.669], [4.002, 11.235, 0.569], [5.404, 8.028, 4.78], [8.017, 8.507, 0.375], [0.347, 9.49, 6.881], [0.753, 10.126, 0.108]]}}, "run_times": ["r²SCAN response to a field in our DFT code, 8 runs (98 to 103 atoms): 39 to 53 s each on one H100.", "r²SCAN+rVV10 relaxation in our DFT code, 4 runs (98 to 103 atoms): 119 to 600 s each on 8 vCPUs (AMD EPYC, Intel Xeon).", "r²SCAN+rVV10 force constants in our DFT code, along moves proposed by the learned potential PET-MAD-S 1.6, 4 runs (98 to 103 atoms): 177 to 461 s each on 8 vCPUs (AMD EPYC, Intel Xeon)."]}